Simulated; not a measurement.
{"formula": "RhPtZnAl", "space_group": "F-43m", "property": "relaxed structure and formation energy", "method": {"name": "r²SCAN", "program": "our DFT code", "known_error": "On alloys and other crystals with few anions or none in our tests, it missed measured formation enthalpies by 0.05 eV per atom and volumes by 1.5% on average. Its competing phases and elements may have used any of our builds. Put on one zero, their energies agreed within 0.13 meV per atom in nine of ten, but about one magnetic run in fifty ended in another state."}, "notes": ["A learned potential took the relaxation's first steps, and DFT finished it. No distortion of lower symmetry was looked for, except any that an order of spins or orbitals brings, so the crystal may be unstable against one.", "The values with spin–orbit coupling rest on a further run, with no atom moved. All the others leave it out. In our tests on six compounds, our DFT code and VASP differed by 0.01 eV per atom on average in the coupling's effect on the formation energy.", "The hull is built from a list of measured and predicted phases of these elements, in the same method. Most of those were relaxed by a learned potential and then loosely by DFT, which in a few left the potential's cell as it was.", "In our tests the cohesive energies of 22 transition metals missed by 0.4 eV per atom on average, and a compound carries its elements' errors in proportion.", "The states at the Fermi level are averaged over about 0.1 eV.", "The formation energy is relative to fcc Rh, fcc Pt, hcp Zn and fcc Al.", "Our list of phases has no other structure of this formula, so none was compared."], "structure": {"cell": {"a": 6.022}, "sites": [["Rh", "4a", 0, 0, 0], ["Pt", "4b", 0.5, 0.5, 0.5], ["Zn", "4c", 0.25, 0.25, 0.25], ["Al", "4d", 0.75, 0.75, 0.75]], "relaxed_in": "r²SCAN", "before_relaxation": {"source": "a calculated one from the Alexandria database", "space_group": "F-43m", "cell": {"a": 6.079}, "sites": [["Rh", "4a", 0, 0, 0], ["Pt", "4b", 0.5, 0.5, 0.5], ["Zn", "4c", 0.25, 0.25, 0.25], ["Al", "4d", 0.75, 0.75, 0.75]]}}, "values": {"formation_energy_eV_per_atom": -0.863, "energy_above_hull_meV_per_atom": 41, "cohesive_energy_eV_per_atom": 4.91, "band_gap_eV": 0.0, "states_at_fermi_level_per_eV_per_atom": 0.51, "unenhanced_sommerfeld_coefficient_mJ_per_K2_per_mol_of_atoms": 1.21, "density_g_per_cm3": 11.87, "volume_Å3_per_atom": 13.65, "magnetic_order": "none", "formation_energy_with_spin_orbit_eV_per_atom": -0.847, "band_gap_with_spin_orbit_eV": 0.0, "states_at_fermi_level_with_spin_orbit_per_eV_per_atom": 0.49, "dimensions_of_bonding": 3, "is_polar": false, "nearest_neighbours_Å": {"Pt–Zn": 2.61, "Rh–Al": 2.61, "Rh–Zn": 2.61}, "neighbours": {"Rh": "4 Zn at 2.61 Å, 4 Al at 2.61 Å and 6 Pt at 3.01 Å", "Pt": "4 Zn at 2.61 Å, 4 Al at 2.61 Å and 6 Rh at 3.01 Å", "Zn": "4 Rh at 2.61 Å, 4 Pt at 2.61 Å and 6 Al at 3.01 Å", "Al": "4 Rh at 2.61 Å, 4 Pt at 2.61 Å and 6 Zn at 3.01 Å"}, "lowest_mixture_of_other_formulas": [{"formula": "Pt6Zn5Al", "space_group": "Immm", "share_of_atoms": 0.5, "formation_energy_eV_per_atom": -0.721, "structure_is_from": "Alexandria"}, {"formula": "Rh6ZnAl5", "space_group": "Cmmm", "share_of_atoms": 0.5, "formation_energy_eV_per_atom": -1.087, "structure_is_from": "Alexandria"}], "energy_above_that_mixture_meV_per_atom": 41}, "notes_on_the_results": {"notes": ["No lower state came from starting with parallel or opposed spins."]}, "run_times": {"relaxation_and_ground_state": ["The learned potential PET-MAD, first guess at the structure, which DFT may not use (4 atoms): 9 s on 4 vCPUs (AMD EPYC).", "Our DFT code, r²SCAN single point, 7 runs: from 4 s (4 atoms, 8×8×8 k-mesh, spin-polarised, light settings) to 25 s (8 atoms, 256 k-points, spin-polarised, light settings) on 4 vCPUs (Intel Xeon), summing to 77 s.", "Our DFT code, r²SCAN relaxation, 2 runs (4 atoms, 4 steps): 10 s (9×9×9 k-mesh) and 27 s (16×16×16 k-mesh) on 4 vCPUs (Intel Xeon).", "Our DFT code, r²SCAN single point with band energies (4 atoms, 9×9×9 k-mesh, bands at 145 k-points): 11 s on 4 vCPUs (Intel Xeon).", "Our DFT code, r²SCAN single point with density of states (4 atoms, 14×14×14 k-mesh): 13 s on 4 vCPUs (Intel Xeon).", "Our DFT code, r²SCAN+SOC single point with density of states (4 atoms, 14×14×14 k-mesh): 6 s on 16 vCPUs (AMD EPYC).", "Together these used 11 vCPU-minutes."]}}